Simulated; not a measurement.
{"formula": "Ba2Pt3CuZn4", "space_group": "P-4m2", "property": "optical response and colour of a metal", "method": {"name": "r²SCAN", "program": "dft", "known_error": "In our tests on 21 metals, its reflectance near 633 nm missed the measured one by 4 percentage points in the median, but by 19 to 28 in copper, TiN and AuAl₂, and in an earlier test by 38 in VN."}, "notes": ["The spectrum is that of independent particles, without local fields or spin–orbit coupling. The free electrons' damping isn't calculated, but taken as 0.1 eV. The transitions between bands are smeared by 0.1 eV, and their lifetimes, which would smooth peaks and dips, are left out.", "A reflectance is a flat surface's at normal incidence, and the colour is that of its mirror reflection in daylight. They and ε are means over polarisations. The film is free-standing and has that mean ε, and the sunlight is AM1.5G. The sphere is far smaller than the wavelength, and a value for a range is a mean over photon energy.", "The lowest plasmon is taken as the first energy at which ε₁ rises through zero with an ε₂ under 2, or under 5 if that zero is sharp. The strongest peak of energy loss can lie far higher. Over 8 eV ε₁ often grazes zero, so the plasmon can be many eV wide, and another zero could have counted. Its energy hasn't been tested against measurement."], "values": {"unscreened_plasma_energy_of_free_electrons_eV": 3.92, "least_unscreened_plasma_energy_over_polarisations_eV": 2.96, "polarisation_of_plasmon_and_onset": "across c", "lowest_plasmon_eV": 10.05, "interband_onset_eV": null, "reflectance_percent": {"450 nm": 49, "550 nm": 52, "633 nm": 60, "650 nm": 61}, "permittivity_at_633_nm": {"ε1": -6.8, "ε2": 14}, "interband_ε2": {"0.5 eV": 54, "0.75 eV": 42, "1 eV": 35, "1.25 eV": 30, "1.5 eV": 25, "2 eV": 14, "3 eV": 9.9, "5 eV": 4.3}, "plasmonic_quality_−ε1/ε2_at_633_nm": 0.47, "colour_CIELAB": {"L*": 78, "a*": 4, "b*": 4, "C*": 5}, "sunlight_absorbed_by_an_opaque_piece_percent": 39, "daylight_through_a_10_nm_film_percent": 33, "width_of_hyperbolic_range_eV": 0.0, "absorption_of_a_small_sphere_in_water_um2_per_um3": {"400 to 700 nm": 22, "700 to 1350 nm": 5.3}, "mean_interband_ε2_from_800_to_2500_nm": 35}, "structure": {"cell": {"a": 4.48, "c": 10.272}, "sites": [["Ba", "2g", 0, 0.5, 0.2461], ["Pt", "1a", 0, 0, 0], ["Pt", "2g", 0, 0.5, 0.6275], ["Cu", "1b", 0.5, 0.5, 0], ["Zn", "1c", 0.5, 0.5, 0.5], ["Zn", "1d", 0, 0, 0.5], ["Zn", "2g", 0, 0.5, 0.8814]], "relaxed_in": "r²SCAN", "starting_structure": "a calculated one from the Alexandria database"}, "ground_state": {"method": "r²SCAN", "program": "dft", "energy_above_hull_meV_per_atom": 49, "magnetic_order": "none"}, "notes_on_the_results": {"notes": ["The free electrons' plasma energy is 3.92 eV (4.3 across c and 3.0 along c). The plasmon is given for light polarised across c, where the crystal conducts best. That polarisation's ε₁ first rises through zero at 6.30 eV, but with an ε₂ of 2.3 that is too damped to count as a plasmon. With such a loss a zero counts only if its width is under a fifth of its energy, and this one's width is 2.71 eV. The lowest zero that is sharp, or has little loss, is the plasmon at 10.05 eV.", "For light polarised across c, the ε₂ of the transitions between bands is already over 1 at 0.3 eV, the lowest energy that is looked at, so no onset is given. A clear window, in which it stays under 1 just above the plasmon, is looked for only where the plasmon lies under 5 eV.", "The absorption of a small sphere of it in water has no strong, clear peak between 0.5 and 5 eV, but rises to 119 μm² per μm³ by 5 eV. The sphere's plasmon needs ε₁ near −3.5 and a small ε₂.", "From 0.49 eV to 1.21 eV, ε₁ is negative for one polarisation and positive for another, and that is the widest of several such stretches. But to count as hyperbolic it has to be larger in size than ε₂ in both, and no such range is 0.05 eV wide. Within that stretch it comes nearest at 0.64 eV, where ε is −41 + 49i across c and 23 + 41i along c."]}, "run_times": {"this_property": ["r²SCAN single point with independent-particle optics (10 atoms, 294 k-points, 147-point k-mesh for the optics, 157 bands, k·p interpolation between the k-points): 2.3 min on 4 vCPUs (AMD EPYC)."]}}